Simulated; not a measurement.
{"formula": "Ba6Sc2Al4O15", "space_group": "P2/c", "property": "point defect", "of": {"defect": "Mg on Al's site", "site": ["Al", "4g", 0.2492, 0.2485, 0.0535]}, "method": {"name": "HSE06 supercell at one k-point, with the atoms held where r²SCAN left them after a search in PBEsol, and corrected for its size", "program": "VASP 6.6.1, with our DFT code for the band gap and the permittivities, and pydefect 0.10.1 for the correction", "known_error": "Only two deep acceptors' levels were checked, which were 0.06 and 0.13 eV deeper than measured; it binds localised holes less deeply than our study in r²SCAN, by up to 2 eV in the widest gaps."}, "notes": ["Charges from +1 to −1 were calculated, in a supercell of 108 atoms whose images lie 9.7 Å apart. There, at one mean-value k-point, away from Γ, VASP relaxed eleven defect structures with PBEsol, and then, with r²SCAN, the best at each charge that the defect held. A relaxation stops, often at its first step in the second functional, once it is predicted to gain under 4 meV more in the first or 8 meV in the second, and that gain is counted. One that runs out of steps may have up to 50 meV left. The size correction (after Kumagai and Oba) uses a static permittivity of 15 to 23 by axis. Of two sites it is on the one that is lowest at a charge of −1, by 0.48 eV in PBEsol. Its other charges were started only there, and on another site its levels may differ.", "Only the nearest neighbours are listed, so longer bonds may be left out.", "The remaining notes are on the crystal's structure and ground state.", "The gap in r²SCAN is typically 20 to 30% too narrow, by our tests."], "caution": "Some of these results are doubtful; see the notes after them.", "structure": {"cell": {"a": 7.756, "b": 5.769, "c": 18.067, "beta": 92.02}, "sites": [["Ba", "2e", 0, 0.2347, 0.25], ["Ba", "2f", 0.5, 0.1926, 0.25], ["Ba", "4g", 0.0276, 0.2475, 0.5884], ["Ba", "4g", 0.4987, 0.2533, 0.5806], ["Sc", "4g", 0.2515, 0.2496, 0.4114], ["Al", "4g", 0.2226, 0.2581, 0.7715], ["Al", "4g", 0.2492, 0.2485, 0.0535], ["O", "2e", 0, 0.7205, 0.25], ["O", "4g", 0.0563, 0.2597, 0.1037], ["O", "4g", 0.2366, 0.0038, 0.4965], ["O", "4g", 0.238, 0.4933, 0.9923], ["O", "4g", 0.2444, 0.023, 0.8347], ["O", "4g", 0.2658, 0.4843, 0.3213], ["O", "4g", 0.3174, 0.1839, 0.6902], ["O", "4g", 0.4674, 0.251, 0.0889]], "relaxed_in": "r²SCAN", "starting_structure": "a guess, made by putting other elements into another crystal's structure, and relaxing or resizing it with learned potentials"}, "values": {"host_band_gap_eV": 5.37, "stable_charges": [0, -1], "further_charges_may_be_stable": true, "transition_levels": [{"charges": "0/-1", "above_valence_band_eV": 0.73, "below_conduction_band_eV": 4.64}]}, "ground_state": {"method": "r²SCAN", "program": "our DFT code", "energy_above_hull_meV_per_atom": 0, "magnetic_order": "none"}, "notes_on_the_results": {"notes": ["VASP then ran HSE06 on two of the defect's structures and on the perfect cell, with the atoms held. Those are the states that were stable in r²SCAN or might become so, and the hybrid hasn't tested any other charge. The valence-band top is the perfect cell's highest level, moved by r²SCAN's step from its k-point to the true top, and the gap of 5.4 eV is HSE06's by our DFT code.", "As the Fermi level rises through the gap, the defect's charge goes from 0 to −1. (0/−1) lies 0.73 eV above the valence-band top and 4.64 eV below the conduction-band bottom. No positive state was found to be stable in the gap (but no starting structure put a second hole into the first one's distortion).", "Counting from the valence-band top, the study from r²SCAN's energies, in the same gap, has (0/−1) at 1.16 eV. That study's energy at a charge of 0 isn't plain r²SCAN's, whose self-interaction tends to spread a carrier. The trapped hole's energy is taken from its orbital, as calculated in the same structure without that carrier.", "At a charge of −1, it has 4 O at 1.94 to 1.96 Å, where Al had 4 O at 1.79 Å. At a charge of 0, with one unpaired electron and 75% of the atoms' spin on one O, it has 4 O at 1.91 to 2.00 Å, where Al had 4 O at 1.79 Å.", "With self-interaction taken out, the study in r²SCAN traps a hole 1.16 eV from the valence-band top, at a charge of 0. Methods can differ by half an eV or more on such a carrier, even on one structure.", "HSE06 often makes so wide a gap too narrow, by a few tenths of an eV or, in the widest, by over 2 eV, so levels may lie further from one edge or both than is given, and one just inside the true gap may be missed."]}, "run_times": {"this_property": ["Our DFT code, r²SCAN single point (54 atoms, 12 k-points): 7 s on 16 vCPUs (AMD EPYC).", "Our DFT code, HSE06 single point with band energies (54 atoms, 8 k-points, bands at 1 k-point): 4.2 min on 32 vCPUs (Intel Xeon).", "Our DFT code, r²SCAN single point with band energies (54 atoms, 30 k-points, bands at 4 k-points): 17 s on 16 vCPUs (Intel Xeon).", "Our DFT code, r²SCAN DFPT Γ-point phonons, permittivity and Born charges with their ground state (54 atoms, 12 k-points, further k-points of its own for the field's response): 2.6 min on 16 vCPUs (AMD EPYC).", "pydefect, finite-size charge corrections, 20 runs: 2 to 11 s each on 4 vCPUs, summing to 71 s.", "Its runs, timed or not, include those on the perfect crystal, and the semilocal search for the defect's structures."]}}